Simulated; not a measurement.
{"formula": "YMn3Si2", "space_group": "C2/m", "property": "altermagnetism and spin splitting", "method": {"name": "r²SCAN", "program": "dft", "known_error": "Its classing of a given order agreed with a second analysis for all 137 antiferromagnets in our tests, so it is as sure as the calculated order and structure."}, "notes": ["These values belong to the calculated collinear order, which may well not be the real one, and another order would have others.", "The remaining notes are on the crystal's structure and ground state.", "r²SCAN can give a metal moments that are too large, or that the real one lacks, and can choose the wrong order.", "r²SCAN's large moments on Mn made several metals' volumes over 5% too large in our tests."], "values": {"is_altermagnet": false, "largest_spin_moment_within_a_sphere_μB": 3.21}, "structure": {"cell": {"a": 14.846, "b": 3.933, "c": 7.442, "beta": 116.15}, "sites": [["Y", "4i", 0.1484, 0, 0.0647], ["Mn", "4i", 0.0439, 0, 0.3797], ["Mn", "4i", 0.3103, 0, 0.5396], ["Mn", "4i", 0.4109, 0, 0.3333], ["Si", "4i", 0.1942, 0, 0.6969], ["Si", "4i", 0.4777, 0, 0.8262]], "relaxed_in": "r²SCAN", "starting_structure": "a calculated one from the Alexandria database"}, "ground_state": {"method": "r²SCAN", "program": "dft", "energy_above_hull_meV_per_atom": 44, "magnetic_order": "antiferromagnetic"}, "notes_on_the_results": {"notes": ["In the calculated order, spins are opposed in all of the Mn2–Mn2 pairs at 2.55 Å and in none of the Mn2–Mn3 pairs at 2.57 Å. An element's sites are numbered as they come in the structure. The real crystal's pattern can be another.", "It isn't an altermagnet, since an inversion takes one spin's atoms to the other's, which makes the two spins' bands the same at every k-point. None of the orders that were searched is one."]}}